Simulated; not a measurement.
{"formula": "CdGa4Sb4S", "space_group": "R3m", "property": "surface energy and band edges", "of": {"face": "(1 0 -1 1)", "terminations": ["Ga, with Sb at 0.19 Å, Ga at 0.75 Å and S at 0.91 Å beneath it as cut", "Sb, with Ga at 0.19 Å, Sb at 0.75 Å and Cd at 0.95 Å beneath it as cut"]}, "method": {"name": "r²SCAN+rVV10 on a slab", "program": "dft"}, "notes": ["The cut breaks 8.0 Ga–Sb (2.63 Å) and 1.3 Cd–S (2.63 Å) bonds per nm², for the two new faces together.", "The slab's two sides differ, so its energy and stress are their means, and any pair of numbers is in the order of the terminations.", "The slab is bare and stoichiometric. A learned potential (PET-OMat) chose its cut.", "The values leave out spin–orbit coupling.", "The remaining notes are on the crystal's structure and ground state.", "The ground state's two gaps alone don't show whether spin–orbit coupling has inverted the bands.", "With spin–orbit coupling a gap in r²SCAN+rVV10 is usually too narrow, unless the bands are inverted, so it needn't be nearer the real one than the gap without."], "caution": "Some of these results are doubtful; see the notes after them.", "values": {"mean_surface_energy_J_per_m2": null, "ionisation_energy_eV": null, "electron_affinity_eV": null}, "structure": {"cell": {"a": 4.289, "c": 52.38}, "sites": [["Cd", "3a", 0, 0, 0], ["Ga", "3a", 0, 0, 0.1961], ["Ga", "3a", 0, 0, 0.3946], ["Ga", "3a", 0, 0, 0.5969], ["Ga", "3a", 0, 0, 0.7952], ["Sb", "3a", 0, 0, 0.1455], ["Sb", "3a", 0, 0, 0.5463], ["Sb", "3a", 0, 0, 0.7446], ["Sb", "3a", 0, 0, 0.9471], ["S", "3a", 0, 0, 0.3504]], "relaxed_in": "r²SCAN+rVV10", "starting_structure": "a calculated one, made by putting other elements into a structure from the Materials Project or the Crystallography Open Database and relaxing it with the learned potential PET-OMat", "slab": {"atoms": 100, "thickness_A": 18.5, "surface_cell": {"a": 8.58, "b": 17.63, "gamma": 97.0}}}, "ground_state": {"method": "r²SCAN+rVV10", "program": "dft", "energy_above_hull_meV_per_atom": 8, "magnetic_order": "none"}, "notes_on_the_results": {"notes": ["As cut, the slab has an electric field inside, from a polar cut or from charge that passes between its sides, and it wasn't relaxed. Another termination of this face needn't have one. Such a field tilts a slab's levels, and makes its energy depend on its thickness. So its figures are unreliable, and none is given as a value.", "The remaining notes are on the crystal's structure and ground state.", "In r²SCAN+rVV10, a gap as narrow as this crystal's is often half the real one, or less."], "on_the_method": {"known_error": "None applies, since it gives no value."}}, "run_times": {"this_property": ["The learned potential PET-OMat, first guess at the structure, which DFT may not use (10 atoms): 7 s on 4 vCPUs (Intel Xeon).", "The learned potential PET-OMat, screening and relaxations of candidate slabs, 5 runs (at most 128 atoms): from 20 s (1 face) to 6.9 min (14 faces) on 16 vCPUs (AMD EPYC), summing to 12 min.", "r²SCAN+rVV10 relaxation in a fixed cell, 6 runs (cell with vacuum): from 77 s (50 atoms, 6 k-points, 4 steps) to 8.1 min (100 atoms, 9 k-points, 4 steps) on 16 vCPUs (AMD EPYC), summing to 21 min.", "r²SCAN+rVV10 relaxation in a fixed cell (160 atoms, 9 k-points, cell with vacuum, 6 steps): 12 min on 32 vCPUs (AMD EPYC).", "r²SCAN+rVV10 single point, 32 runs: from 10 s (10 atoms, 112 k-points) to 20 min (100 atoms, 28 k-points, cell with vacuum) on 16 vCPUs, summing to 1.9 h.", "r²SCAN+rVV10 single point, 3 runs (10 atoms): from 57 s (98 k-points) to 1.9 min (140 k-points) on 4 vCPUs (Intel Xeon), summing to 4.0 min.", "r²SCAN+rVV10 single point, 2 runs (160 atoms, 13 k-points, cell with vacuum): 8.6 to 11 min each on 32 vCPUs (AMD EPYC).", "r²SCAN+rVV10 single point with band energies, 2 runs (80 atoms, cell with vacuum): 4.1 min (7 k-points, bands at 15 k-points) and 4.8 min (8 k-points, bands at 17 k-points) on 16 vCPUs (AMD EPYC).", "r²SCAN+rVV10 single point with band energies, 2 runs (10 atoms, bands at 1 k-point): 23 s (64 k-points) and 28 s (100 k-points) on 4 vCPUs (Intel Xeon).", "r²SCAN+rVV10 single point with band energies (160 atoms, 13 k-points, bands at 15 k-points, cell with vacuum): 19 min on 32 vCPUs (AMD EPYC).", "HSE06 single point with band energies (10 atoms, 64 k-points, bands at 2 k-points): 46 s on 16 vCPUs (AMD EPYC).", "HSE06 single point (50 atoms, 3 k-points, cell with vacuum): 26 min on 16 vCPUs (AMD EPYC).", "HSE06 single point (50 atoms, 4 k-points, cell with vacuum): 35 min on 32 vCPUs (AMD EPYC).", "Together these used 94 vCPU-hours.", "These runs were for 10 cuts of its faces together."]}}